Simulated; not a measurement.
{"formula": "FeThCl6", "space_group": "C2/c", "property": "electric field gradients and quadrupole couplings", "method": {"name": "r²SCAN+U+rVV10 (U = 2.5 eV on Fe)", "program": "dft", "known_error": "In our tests on 74 crystals, none a known magnet or with a U, 83 quadrupole couplings lay typically 10% from the measured ones, but small ones can be far off, and in four salts with nearly degenerate d orbitals Fe's Mössbauer splittings were mostly 1.6 to 3 times too large."}, "notes": ["The gradients are for atoms at rest. Vzz is the tensor's principal value of largest size. A coupling is the size of eQVzz/h, for the isotope's tabulated quadrupole moment Q (Stone, IAEA, INDC(NDS)-0833, 2021). A site's number counts its element's sites in the structure's order.", "Spin–orbit coupling is left out, which can move the gradients at and beside Th. In our tests it moved some heavy elements' by next to nothing, and Bi's in Bi₂Se₃ by over half.", "We haven't compared a gradient at Th with measurement, so the known error doesn't cover it.", "The gradients are those of the magnetic state, whose order, uneven filling of the orbitals or slight distortion can give a site a gradient or an asymmetry that the structure's symmetry forbids. Where it makes a site's atoms differ, the largest is given. An NQR line leaves out the hyperfine field of that order, which would split it.", "The remaining notes are on the crystal's structure and ground state.", "The crystal's structure is within 0.1 Å of space group P-31c.", "In our tests on five chlorides and bromides, the gap in r²SCAN with a U was up to 1.5 eV too narrow.", "r²SCAN+U+rVV10 can choose the wrong magnetic order, or give one to a crystal that really has none.", "With a U, an order of the d orbitals can distort a crystal far more than it really does."], "caution": "Some of these results are doubtful; see the notes after them.", "values": {"sites": {"Fe": {"Vzz_1e21_V_per_m2": 20.0, "asymmetry": 0.12}, "Th": {"Vzz_1e21_V_per_m2": 15.2, "asymmetry": 0.11, "isotope": "229Th", "quadrupole_coupling_size_MHz": 1146, "highest_NQR_line_MHz": 343}, "Cl1": {"Vzz_1e21_V_per_m2": -5.37, "asymmetry": 0.89, "Vzz_axis": "at 89° to its shortest bond (to Fe)", "isotope": "35Cl", "quadrupole_coupling_size_MHz": 10.6, "highest_NQR_line_MHz": 5.97}, "Cl2": {"Vzz_1e21_V_per_m2": 5.27, "asymmetry": 0.98, "isotope": "35Cl", "quadrupole_coupling_size_MHz": 10.4, "highest_NQR_line_MHz": 5.97}, "Cl3": {"Vzz_1e21_V_per_m2": -4.96, "asymmetry": 0.95, "Vzz_axis": "at 90° to its shortest bond (to Fe)", "isotope": "35Cl", "quadrupole_coupling_size_MHz": 9.8, "highest_NQR_line_MHz": 5.58}}}, "structure": {"cell": {"a": 6.602, "b": 11.373, "c": 11.937, "beta": 90.33}, "sites": [["Fe", "4e", 0, 0.0009, 0.25], ["Th", "4e", 0, 0.663, 0.25], ["Cl", "8f", 0.1494, 0.1555, 0.6302], ["Cl", "8f", 0.1533, 0.1546, 0.1291], ["Cl", "8f", 0.1902, 0.4976, 0.6246]], "relaxed_in": "r²SCAN+U+rVV10 (U = 2.5 eV on Fe)", "starting_structure": "a calculated one, made by putting other elements into a structure from the Materials Project or the Crystallography Open Database and relaxing it with the learned potential PET-OMat"}, "ground_state": {"method": "r²SCAN+U+rVV10", "program": "dft", "energy_above_hull_meV_per_atom": 76, "magnetic_order": "antiferromagnetic", "kind_of_order_is_decided_in_this_method": false}, "notes_on_the_results": {"notes": ["By Löwdin's projections, Cl1's p orbital along the axis of Vzz holds 1.87 electrons, and the two across it 1.78 each on average; Cl2's p orbital along the axis of Vzz holds 1.79 electrons, and the two across it 1.82 each on average; Cl3's p orbital along the axis of Vzz holds 1.86 electrons, and the two across it 1.78 each on average. These counts move charge from anions to cations, so they compare only between sites with like neighbours, and to about 0.03 electron. In our tests an imbalance of under 0.2 electron followed the gradient poorly.", "Where the asymmetry is near 1, Vzz's sign and axis say little.", "The remaining notes are on the crystal's structure and ground state.", "The crystal's relaxation began in space group P-31c with 16 atoms in the primitive cell, and didn't keep that symmetry.", "The magnetic order is undecided, since the lowest states are too close to rank with confidence.", "The gap depends on the order: in r²SCAN+U+rVV10 and on the same k-points, another state, with a net moment of 4.0 μB per formula unit, has a gap that is 0.05 eV narrower.", "The electrons with a U may settle in several states, and this is the lowest that a search found in this cell."]}, "run_times": {"this_property": ["r²SCAN+U+rVV10 single point with electric field gradients (16 atoms, 108 k-points, spin-polarised): 68 s on 16 vCPUs (Intel Xeon).", "r²SCAN+U+rVV10 single point (16 atoms, 108 k-points, spin-polarised): 1.8 min on 16 vCPUs (Intel Xeon).", "Together these used 47 vCPU-minutes."]}}